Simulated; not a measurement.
{"series": "Guests put into the same voids of amorphous Hf₄₁Si₁₁N₄₈, in which only the guest changes", "guest": "Au", "host": "amorphous Hf₄₁Si₁₁N₄₈", "what": "One extra Au atom, put in turn into each cell's roomiest void and the roomiest that lies 4.5 Å or more from that, and the lowest way that was found out of the place in which it comes to rest. That can be the site of a host atom, which it has pushed away. These are single hops, often uphill or with neighbours moving too, and not a path across the film.", "method": "Plane-wave PAW DFT in our DFT code, in neutral cells at the host's own lattice, with a Gaussian smearing of 0.1 eV and no vibrational terms. r²SCAN relaxed the atoms to about 0.025 eV/Å, and ran climbing-image elastic bands to 0.06, at the one k-point (¼, ¼, ¼) and without the program's default test that a top has only one unstable direction. Its energies are single points with a search for lower electronic states, on a shifted 2×2×2 mesh, with a smooth cutoff centred on 510 eV, and are extrapolated to no smearing. PBEsol and RPBE have the same structures, scaled to the host's volume in that functional, with no relaxation or search of their own, so a very low barrier can come out negative. They start from r²SCAN's state, or for a foreign guest from V to Ni afresh, with a moment on it.", "search": "The learned potential PET-MAD-S 1.6 let the guest fall, up to six times, to any lower state that it found within 2 Å or behind a barrier under 0.3 eV. It then pulled it in up to 16 directions until it rested in a well 2 Å or more away, and relaxed up to six of those paths. r²SCAN ran up to four of the lowest. From r²SCAN's start, another learned potential then made bands to up to 32 points around the guest, and r²SCAN ran up to three of the lowest. Where r²SCAN met a lower start, both searches proposed again from there, for up to six rounds in all. r²SCAN's lowest band from the last start that moves the guest 1.8 Å or more is given, with any that ends in a well preferred.", "definitions": "The solution energy is the cell's with the guest, less the host's and that of an atom of the guest's element. Where the host relaxed to a lower state once the guest was taken out, that state is the reference (host_settled_by_eV). The barrier is the path's top over its start, and the top over the element is the sum of those two. Any settling of the glass along the path counts in its top and end. An element's reference is its crystal, relaxed in each functional: face-centred cubic Au. A rate is (kT/h) exp(−barrier/kT), with that prefactor assumed, for a guest that is already at the start. It ignores the hop back, and so is no rate of diffusion. Neighbours lie within 0.45 Å of the sum of the two covalent radii. Charges and volumes are Bader's, and are null where the program warned of unstable basins at or beside the guest, and for Be, whose charges proved erratic. Moments are Hirshfeld's, and in a host that is otherwise no magnet a small one on the cell alone may be an artefact. atoms_near lists those within 3.6 Å of the guest, by their x, y and z from it in Å. band is at the one k-point, and gives each image's distance of the guest from its start in Å, and its energy in eV. Of the other bands, an unfinished one was usually stopped as too high, so its top is no saddle, and one to no well ends under 0.05 eV below its top. band's_warnings are the program's own codes. estimated_change_at_a_relaxed_volume_eV comes from the pressures and the bulk modulus, and isn't included in any value.", "lab_check": "This missed its check. It rests on three loose measurements of Cu's activation energy, with a mark of 25% on average. The last probably includes the energy of solution, and our mean top over the element is 58% under it. We found no value that we could use for amorphous Ta–N, Ta–Si–N, Ti–Si–N, W–N or a carbide. In 32 scored cases in metallic glasses the same barrier was on average 53% off, and too low in all. So these single hops' barriers and rates shouldn't be taken for those of long-range diffusion. No solution energy was checked.", "known_errors": "Sites differ, so in nitrides and carbides a case's mean solution energy has a standard error of about 0.24 eV (34% of its typical size), and its mean barrier one of 0.23 eV (18%). In other hosts those are 0.16 eV (26%) and 0.18 eV (16%). A missed path leaves a barrier too high, and a missed site leaves a solution energy too high and usually its barrier too low. A settling of the glass that no run exposed counts as binding, and leaves a solution energy too low. The later rounds of the search lowered the first round's top by over 0.1 eV in 161 of 791 voids. In 5% of hops the motion across the top is chiefly the host's, so the barrier of the guest's own step may differ. In 15 cases, a search twice as hard from another seed moved 90 solution energies by a mean of 0.24 eV (31% of their mean size): 22 down and 14 up by over 0.1 eV, and at worst by 2.0. It moved 88 barriers by a mean of 0.29 eV (22% of their mean size): 22 down and 24 up by over 0.1 eV, and at worst by 2.5. It moved those 15 cases' mean barriers by a mean of 0.16 eV (12% of their mean size). Going from the one k-point to the mesh moved 1309 barriers of voids and vacancies by a mean of 0.05 eV (5% of their mean size), and a 3×3×3 mesh then moved 16 voids' barriers by a mean of 0.02 eV (1% of their mean size). VASP's r²SCAN, on the same structures, differed from 23 barriers by a mean of 0.005 eV (0.5% of their mean size). The test of a top's order left 13 voids' barriers unchanged, 12 of them in metallic glasses. Three more, in trial cells of nitrides, gave no comparison, as the repeat found a lower start. No larger cell was tried.", "the_host": {"cells": "3 periodic cells with no surface, chosen from four or five for a low energy and no strong Bragg peak, though so small a cell can be partly ordered or demixed. Learned potentials quenched them from the melt (NEP89, under 1 GPa, at about 600 K/ps; PET-MAD-S 1.6 at about 300 K/ps), with springs to keep hot anions from pairing. The learned PET-MAD-S 1.6 annealed each briefly and kept whichever of 430 or more local disturbances, swaps of unlike atoms among them, lowered it, and r²SCAN relaxed it to about zero stress. Such a glass can still settle further, and a deposited film can be more porous, less pure or crystalline.", "atoms_in_a_cell": {"Hf": 46, "N": 54, "Si": 12}, "in_r²SCAN_without_spin": {"density_g_cm3": 9.89, "one_cell's_rough_bulk_modulus_GPa": 170, "states_at_the_Fermi_level_per_eV_and_atom": 0.15, "mean_Bader_charges_e": {"Hf": 2.19, "N": -1.85, "Si": -0.09}}}, "voids_that_led_to_another's_place": 1, "over_the_voids": {"solution_energy_eV": {"count": 5, "mean": {"PBEsol": -0.09}, "r²SCAN's_range": [-0.69, 0.62], "r²SCAN's_standard_error": 0.26, "methods'_agreement_beyond_0.05_eV": {"on_each_member's_sign": {"agree": 4, "disagree": 0, "too_close_to_tell": 1}, "on_each_pair's_order": {"agree": 9, "disagree": 1}}}, "barrier_eV": {"count": 5, "mean": {"r²SCAN": 1.54, "PBEsol": 1.36, "RPBE": 1.39}, "r²SCAN's_range": [0.38], "r²SCAN's_standard_error": 0.46, "methods'_agreement_beyond_0.05_eV": {"on_each_member's_sign": {"agree": 5, "disagree": 0}, "on_each_pair's_order": {"agree": 9, "disagree": 1}}}, "top_over_the_element_eV": {"count": 5, "mean": {"r²SCAN": 1.52, "PBEsol": 1.28, "RPBE": 1.47}, "r²SCAN's_range": [0.3], "r²SCAN's_standard_error": 0.47, "methods'_agreement_beyond_0.05_eV": {"on_each_member's_sign": {"agree": 4, "disagree": 1}, "on_each_pair's_order": {"agree": 9, "disagree": 1}}}}, "voids": [{"cell": 1, "took_the_site_of_a_host_atom": "Si", "barrier_eV": {"PBEsol": 2.59, "RPBE": 2.39}, "end_over_start_eV": {"PBEsol": -0.05, "RPBE": 0.17}, "log10_of_the_hop's_rate_per_s": {"100 °C": {"r²SCAN": -21.1, "PBEsol": -22.1, "RPBE": -19.4, "spread": 2.7}, "400 °C": {"r²SCAN": -5.7, "PBEsol": -6.2, "RPBE": -4.8, "spread": 1.4}}, "in_r²SCAN": {"start's_distance_from_the_void_Å": 2.9, "at_the_start": {"neighbours": {"Hf": {"count": 4, "shortest_Å": 2.79, "mean_Å": 2.91}, "Si": {"count": 1, "shortest_Å": 2.84, "mean_Å": 2.84}}, "charge_e": -1.19, "volume_Å³": 28.5, "moment_μB": 0.0}, "host_atoms_displaced_over_1_Å_at_the_start": {"Hf": 1, "Si": 2}, "rise_in_the_cell's_pressure_on_insertion_GPa": 1.94, "estimated_change_at_a_relaxed_volume_eV": {"solution_energy": -0.11, "barrier": -0.32}, "at_the_top": {"neighbours": {"Hf": {"count": 3, "shortest_Å": 2.77, "mean_Å": 2.83}, "Si": {"count": 4, "shortest_Å": 2.32, "mean_Å": 2.48}}, "charge_e": -1.69, "volume_Å³": 26.0, "moment_μB": 0.0, "atoms_near": "Si -2.14 -0.62 0.65; Si 1.38 1.69 -0.97; Si 1.15 0.72 2.00; Hf -1.00 0.29 -2.57; Si -0.77 -0.56 2.61; Hf 2.68 -0.75 0.22; Hf -0.10 -2.48 -1.52; N 0.83 -0.78 -2.92; Si 1.74 -1.51 2.72; Si 1.88 0.65 -2.99"}, "moving_most_across_the_top": "the guest", "at_the_end": {"neighbours": {"Hf": {"count": 6, "shortest_Å": 2.81, "mean_Å": 3.04}, "Si": {"count": 3, "shortest_Å": 2.52, "mean_Å": 2.59}}, "charge_e": -1.49, "volume_Å³": 24.8, "moment_μB": 0.0}, "jump_Å": 2.72, "neighbours_left_behind": 2, "other_atoms_that_moved_over_1_Å": ["Si 2.7"], "band": [[0.0, 0.0], [0.1, 0.26], [0.0, 0.35], [0.2, 0.14], [0.8, 0.47], [1.6, 1.99], [2.5, 2.48], [2.9, 1.37], [2.8, 0.09], [2.8, 0.12], [2.7, 0.03]], "other_bands'_tops_eV": ["1.66 (to no well)", "5.70 (unfinished)"], "moved_with_spin": false, "rise_in_the_cell's_pressure_from_start_to_top_GPa": 1.94}}, {"cell": 1, "took_the_site_of_a_host_atom": "Si", "solution_energy_eV": {"r²SCAN": -0.69, "PBEsol": -0.79, "RPBE": -0.54}, "barrier_eV": {"r²SCAN": 1.97, "PBEsol": 1.7, "RPBE": 1.72}, "top_over_the_element_eV": {"r²SCAN": 1.28, "PBEsol": 0.91, "RPBE": 1.18}, "end_over_start_eV": {"r²SCAN": 1.25, "PBEsol": 1.38, "RPBE": 1.23}, "log10_of_the_hop's_rate_per_s": {"100 °C": {"r²SCAN": -13.7, "PBEsol": -10.1, "RPBE": -10.3, "spread": 3.6}, "400 °C": {"r²SCAN": -1.6, "PBEsol": 0.4, "RPBE": 0.3, "spread": 2.0}}, "in_r²SCAN": {"start's_distance_from_the_void_Å": 2.5, "at_the_start": {"neighbours": {"Hf": {"count": 5, "shortest_Å": 2.78, "mean_Å": 2.95}, "Si": {"count": 3, "shortest_Å": 2.46, "mean_Å": 2.5}}, "charge_e": -1.64, "volume_Å³": 26.9, "moment_μB": 0.0, "atoms_near": "Si 0.46 1.15 -2.13; Si 1.99 -1.46 0.16; Si -0.46 -1.09 -2.29; Hf -2.45 1.21 -0.51; Hf -1.04 1.32 2.36; Hf 1.60 0.07 2.45; Hf 1.69 2.48 0.45; Hf -0.07 -2.89 1.21; N 0.73 2.31 2.38; N -0.38 -0.32 3.41"}, "host_atoms_displaced_over_1_Å_at_the_start": {"Si": 2}, "rise_in_the_cell's_pressure_on_insertion_GPa": 0.96, "estimated_change_at_a_relaxed_volume_eV": {"solution_energy": -0.03, "barrier": -0.05}, "at_the_top": {"neighbours": {"Hf": {"count": 5, "shortest_Å": 2.95, "mean_Å": 3.3}, "Si": {"count": 3, "shortest_Å": 2.37, "mean_Å": 2.49}}, "charge_e": -1.24, "volume_Å³": 26.8, "moment_μB": 0.0, "atoms_near": "Si 2.06 -0.61 0.98; Si -1.25 0.94 -1.81; Si 0.00 2.71 0.22; Hf 0.05 -2.18 1.99; Si 0.98 2.09 -1.89; N -1.99 -2.22 1.32; Hf -1.33 -2.90 -0.85; Hf 2.66 0.07 -2.05; N 0.31 -3.37 0.35; Hf -2.62 2.17 0.24; Hf 2.06 -2.74 -0.63"}, "moving_most_across_the_top": "the guest", "at_the_end": {"neighbours": {"Hf": {"count": 6, "shortest_Å": 2.83, "mean_Å": 3.02}, "Si": {"count": 3, "shortest_Å": 2.38, "mean_Å": 2.47}}, "charge_e": -1.7, "volume_Å³": 25.2, "moment_μB": 0.0}, "jump_Å": 2.19, "neighbours_left_behind": 4, "other_atoms_that_moved_over_1_Å": ["Si 2.3", "Si 1.7"], "band": [[0.0, 0.0], [0.2, 0.94], [0.1, 0.91], [0.5, 1.04], [0.5, 1.47], [1.1, 2.02], [2.1, 1.5], [2.2, 1.52], [2.2, 1.45], [2.2, 1.48], [2.2, 1.21]], "other_bands'_tops_eV": ["2.02", "2.34", "2.33 (unfinished)", "2.35 (unfinished)", "3.00 (unfinished)"], "moved_with_spin": false, "rise_in_the_cell's_pressure_from_start_to_top_GPa": 0.63}}, {"cell": 2, "solution_energy_eV": {"r²SCAN": 0.62, "PBEsol": 0.64, "RPBE": 0.74}, "barrier_eV": {"r²SCAN": 0.38, "PBEsol": 0.45, "RPBE": 0.32}, "top_over_the_element_eV": {"r²SCAN": 0.99, "PBEsol": 1.08, "RPBE": 1.06}, "end_over_start_eV": {"r²SCAN": 0.07, "PBEsol": 0.11, "RPBE": 0.13}, "log10_of_the_hop's_rate_per_s": {"100 °C": {"r²SCAN": 7.8, "PBEsol": 6.9, "RPBE": 8.6, "spread": 1.7}, "400 °C": {"r²SCAN": 10.3, "PBEsol": 9.8, "RPBE": 10.8, "spread": 1.0}}, "in_r²SCAN": {"start's_distance_from_the_void_Å": 1.3, "at_the_start": {"neighbours": {"Hf": {"count": 7, "shortest_Å": 2.7, "mean_Å": 3.02}, "N": {"count": 1, "shortest_Å": 2.5, "mean_Å": 2.5}}, "charge_e": -0.76, "volume_Å³": 25.8, "moment_μB": 0.0, "atoms_near": "N 1.76 1.54 0.89; Hf -1.23 -2.29 -0.74; Hf 2.65 0.33 -0.67; N -0.31 0.54 2.79; Hf -0.23 2.38 1.74; N 0.07 -1.32 -2.73; N -2.61 -0.68 -1.39; Hf -2.96 0.82 0.00; Hf 1.75 -0.05 2.53; N -0.67 -2.76 1.19; N -1.85 2.55 0.39; Hf -1.55 -1.46 2.48; N -0.86 1.96 -2.55; Hf -1.52 -0.03 -2.98; N 2.02 1.20 -2.62; N -3.19 -0.41 1.59"}, "host_atoms_displaced_over_1_Å_at_the_start": {}, "rise_in_the_cell's_pressure_on_insertion_GPa": 1.18, "estimated_change_at_a_relaxed_volume_eV": {"solution_energy": -0.04, "barrier": -0.03}, "at_the_top": {"neighbours": {"Hf": {"count": 5, "shortest_Å": 2.6, "mean_Å": 2.95}}, "charge_e": -0.7, "volume_Å³": 27.3, "moment_μB": 0.0, "atoms_near": "N -1.40 -1.86 1.14; Hf -1.97 -1.49 -0.83; Hf 2.08 1.37 -0.79; Hf 1.13 0.90 2.39; N 1.15 2.53 0.75; N -0.52 -0.34 -2.88; N -0.92 1.47 2.61; N 3.08 0.28 0.77; N 1.47 -1.14 2.71; Hf 0.68 -2.82 1.61; Hf -2.24 -0.63 2.49; N -3.13 0.24 -1.42; N 2.73 -0.29 -2.14"}, "moving_most_across_the_top": "the guest", "at_the_end": {"neighbours": {"Hf": {"count": 5, "shortest_Å": 2.57, "mean_Å": 2.89}, "N": {"count": 1, "shortest_Å": 2.33, "mean_Å": 2.33}}, "charge_e": -0.69, "volume_Å³": 24.9, "moment_μB": 0.0}, "jump_Å": 2.84, "neighbours_left_behind": 5, "other_atoms_that_moved_over_1_Å": [], "band": [[0.0, 0.0], [0.5, 0.15], [1.1, 0.41], [1.6, 0.35], [2.1, 0.3], [2.5, 0.19], [2.8, 0.11]], "other_bands'_tops_eV": ["0.41", "2.22 (unfinished)", "3.06 (unfinished)"], "moved_with_spin": false, "rise_in_the_cell's_pressure_from_start_to_top_GPa": 0.33}}, {"cell": 3, "solution_energy_eV": {"r²SCAN": -0.2, "PBEsol": -0.33}, "barrier_eV": {"r²SCAN": 0.5, "PBEsol": 0.24, "RPBE": 0.42}, "top_over_the_element_eV": {"r²SCAN": 0.3, "PBEsol": -0.09, "RPBE": 0.43}, "end_over_start_eV": {"r²SCAN": 0.18, "PBEsol": -0.07, "RPBE": -0.03}, "log10_of_the_hop's_rate_per_s": {"100 °C": {"r²SCAN": 6.1, "PBEsol": 9.6, "RPBE": 7.2, "spread": 3.5}, "400 °C": {"r²SCAN": 9.4, "PBEsol": 11.3, "RPBE": 10.0, "spread": 1.9}}, "in_r²SCAN": {"start's_distance_from_the_void_Å": 1.1, "at_the_start": {"neighbours": {"Hf": {"count": 6, "shortest_Å": 2.76, "mean_Å": 2.95}, "Si": {"count": 1, "shortest_Å": 2.52, "mean_Å": 2.52}}, "charge_e": -1.4, "volume_Å³": 26.3, "moment_μB": 0.0, "cell's_moment_μB": 0.7, "atoms_near": "Si 1.55 0.91 -1.77; Hf 1.28 -2.11 -1.24; N -0.66 2.25 1.51; Hf -1.93 0.49 1.99; Hf -2.44 -1.42 -0.62; Hf 2.66 0.84 0.91; Hf 0.23 2.92 -0.45; N 1.18 -0.52 -2.70; N -0.83 -2.32 -1.94; Si 2.16 -1.94 1.30; N -0.40 -0.59 3.17; N -3.25 0.20 0.39; Hf -0.52 -2.55 2.11; N 3.17 1.00 -1.15; Hf -1.04 -0.75 -3.34"}, "host_atoms_displaced_over_1_Å_at_the_start": {"N": 1, "Si": 2}, "rise_in_the_cell's_pressure_on_insertion_GPa": 0.66, "estimated_change_at_a_relaxed_volume_eV": {"solution_energy": -0.01, "barrier": -0.01}, "at_the_top": {"neighbours": {"Hf": {"count": 7, "shortest_Å": 2.62, "mean_Å": 3.04}, "Si": {"count": 1, "shortest_Å": 2.62, "mean_Å": 2.62}}, "charge_e": -1.49, "volume_Å³": 26.7, "moment_μB": 0.0, "cell's_moment_μB": 0.4, "atoms_near": "Hf 0.77 -1.67 -1.86; N -0.83 -0.13 2.48; Si 0.93 1.25 -2.11; Hf 2.28 1.45 0.46; Hf -0.97 -2.16 1.56; Hf -2.36 0.92 1.42; Si 2.02 -1.78 1.33; N 0.52 -0.05 -3.18; Hf -2.80 -1.10 -1.18; N -1.26 2.79 1.26; N 2.61 1.25 -1.66; N -3.27 0.71 -0.39; Hf -0.22 3.31 -0.84; N -1.30 -1.91 -2.54; Hf 0.95 -0.23 3.38"}, "moving_most_across_the_top": "Si, 3.0 Å from the guest", "at_the_end": {"neighbours": {"Hf": {"count": 5, "shortest_Å": 2.71, "mean_Å": 3.2}, "Si": {"count": 2, "shortest_Å": 2.48, "mean_Å": 2.55}}, "charge_e": -1.07, "volume_Å³": 29.2, "moment_μB": 0.0}, "jump_Å": 2.47, "neighbours_left_behind": 3, "other_atoms_that_moved_over_1_Å": ["Si 1.6", "Si 1.5"], "band": [[0.0, 0.0], [0.0, -0.05], [0.3, 0.0], [0.7, 0.04], [0.8, 0.48], [0.9, 0.25], [1.1, 0.3], [1.0, 0.46], [1.5, 0.42], [2.3, 0.37], [2.5, 0.26]], "band's_warnings": ["neb_end_point"], "other_bands'_tops_eV": ["0.50", "2.54", "4.19 (unfinished)"], "moved_with_spin": false, "rise_in_the_cell's_pressure_from_start_to_top_GPa": 0.25}}, {"cell": 3, "took_the_site_of_a_host_atom": "N", "solution_energy_eV": {"r²SCAN": -0.38, "PBEsol": -0.66, "RPBE": -0.28}, "barrier_eV": {"r²SCAN": 2.33, "PBEsol": 1.84, "RPBE": 2.12}, "top_over_the_element_eV": {"r²SCAN": 1.94, "PBEsol": 1.18, "RPBE": 1.84}, "end_over_start_eV": {"r²SCAN": 0.14, "PBEsol": 0.21, "RPBE": 0.16}, "log10_of_the_hop's_rate_per_s": {"100 °C": {"r²SCAN": -18.5, "PBEsol": -11.9, "RPBE": -15.8, "spread": 6.6}, "400 °C": {"r²SCAN": -4.3, "PBEsol": -0.6, "RPBE": -2.7, "spread": 3.7}}, "in_r²SCAN": {"start's_distance_from_the_void_Å": 1.7, "at_the_start": {"neighbours": {"Hf": {"count": 5, "shortest_Å": 2.79, "mean_Å": 2.96}, "Si": {"count": 2, "shortest_Å": 2.41, "mean_Å": 2.41}}, "charge_e": -1.75, "volume_Å³": 28.4, "moment_μB": 0.0, "atoms_near": "Si 2.08 -1.20 0.06; Si 1.32 1.95 -0.52; Hf -0.57 0.04 2.73; Hf -0.47 -2.80 0.37; Hf -0.71 2.74 0.92; Hf 1.52 0.15 -2.59; Hf -1.62 1.94 -1.89; N -0.39 0.88 -3.15; N -1.03 -2.04 2.43; N 1.75 -2.72 0.92; N 3.24 -0.19 0.90; N 2.86 -1.07 -1.49; Si -3.01 0.97 1.38; N 1.49 -0.28 3.15; N -2.75 2.19 0.13"}, "host_atoms_displaced_over_1_Å_at_the_start": {"N": 1}, "rise_in_the_cell's_pressure_on_insertion_GPa": 1.14, "estimated_change_at_a_relaxed_volume_eV": {"solution_energy": -0.03, "barrier": 0.02}, "at_the_top": {"neighbours": {"Hf": {"count": 4, "shortest_Å": 2.76, "mean_Å": 3.0}, "Si": {"count": 2, "shortest_Å": 2.37, "mean_Å": 2.38}}, "charge_e": -1.72, "volume_Å³": 30.3, "moment_μB": 0.0, "cell's_moment_μB": 0.8}, "moving_most_across_the_top": "Si, 2.4 Å from the guest", "at_the_end": {"neighbours": {"Hf": {"count": 6, "shortest_Å": 2.64, "mean_Å": 2.86}, "Si": {"count": 1, "shortest_Å": 2.44, "mean_Å": 2.44}}, "charge_e": -1.78, "volume_Å³": 25.7, "moment_μB": 0.0}, "jump_Å": 2.27, "neighbours_left_behind": 3, "other_atoms_that_moved_over_1_Å": ["Si 2.6"], "band": [[0.0, 0.0], [0.2, 0.93], [0.2, 1.92], [0.1, 2.34], [0.4, 1.35], [0.5, 1.36], [0.5, 1.36], [0.5, 1.62], [1.1, 1.91], [1.9, 1.28], [2.3, 0.08]], "other_bands'_tops_eV": ["1.47 (to no well)", "1.47 (to no well)", "3.44 (unfinished)", "3.79 (unfinished)", "3.95 (unfinished)"], "moved_with_spin": false, "rise_in_the_cell's_pressure_from_start_to_top_GPa": -0.28}}], "run_times": ["a search for paths on the learned potential PET-MAD-S 1.6 (113 atoms): 4,816 s on 16 vCPUs (AMD EPYC).", "r²SCAN relaxations and elastic bands in our DFT code, for a guest in a void, 14 runs (113 atoms): 27 to 125 s each on one H100.", "searches for saddles and their ends with a learned potential, and not DFT, 7 runs (113 atoms): 34 to 98 s each on one shared H100.", "searches for lower electronic states, and single points in r²SCAN, PBEsol and RPBE, in our DFT code, 9 runs (112 to 113 atoms): 42 to 189 s each on one H100.", "a search for paths on the learned potential PET-MAD-S 1.6 (113 atoms): 2,540 s on 4 vCPUs (AMD EPYC).", "r²SCAN relaxation of an element's crystal in our DFT code (1 atoms): 7 s on 8 vCPUs (AMD EPYC).", "PBEsol relaxation of an element's crystal in our DFT code (1 atoms): 7 s on 8 vCPUs (AMD EPYC).", "RPBE relaxation of an element's crystal in our DFT code (1 atoms): 7 s on 8 vCPUs (AMD EPYC)."]}